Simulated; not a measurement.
{"formula": "YFeSbO6", "space_group": "P312", "property": "piezoelectric response", "method": {"name": "r²SCAN+U (U = 2.5 eV on Fe), from the Berry phases and stresses of strained cells, the Born charges and the vibrations at Γ, at 0 K, with those charges from Berry phases, and with the electronic permittivity in PBEsol+U (U = 3.5 eV on Fe), in its magnetic order and averaged over that order's domains", "program": "dft", "known_error": "In our tests of r²SCAN on three crystals like wurtzite, d₃₃ was 2 to 20% from the measured one, and a soft crystal's coefficients, or those whose electrons' and atoms' parts largely cancel, can be much further off; none of those tests was on a magnet."}, "notes": ["The coefficients are the independent ones of one structural domain, in Voigt's notation, with x along a and y in the plane of a and b. e is for a held strain, and d for a free crystal. Both change sign in the inverted crystal.", "The values leave out spin–orbit coupling.", "The remaining notes are on the crystal's structure and ground state.", "In our tests on oxides, the gap in r²SCAN with a U missed measured ones by 0.5 eV on average, and was about as often too wide as too narrow.", "r²SCAN+U can choose the wrong magnetic order, or give one to a crystal that really has none."], "caution": "The crystal's structure or ground state is in some doubt; see the notes after the results.", "values": {"largest_longitudinal_e_C_per_m2": 0.42, "largest_longitudinal_d_pC_per_N": 3.4, "largest_shear_d_pC_per_N": 6.9, "size_of_hydrostatic_d_pC_per_N": 0.0, "largest_longitudinal_g_mV_m_per_N": 20.6, "largest_thickness_coupling_k2_percent": 0.4, "largest_shear_thickness_coupling_k2_percent": 1.6, "largest_clamped_film_e31f_C_per_m2": 0.63, "largest_harvesting_figure_GPa": 2.4, "e_C_per_m2": {"e14": -0.03, "e22": -0.42}, "d_pC_per_N": {"d14": 2.0, "d22": -3.4}, "elastic_constants_GPa": {"C11": 273, "C12": 133, "C13": 100, "C33": 187, "C44": 75.1, "C15": 26.6}}, "structure": {"cell": {"a": 5.123, "c": 4.897}, "sites": [["Y", "1a", 0, 0, 0], ["Fe", "1d", "1/3", "2/3", 0.5], ["Sb", "1f", "2/3", "1/3", 0.5], ["O", "6l", 0.0048, 0.3647, 0.279]], "relaxed_in": "r²SCAN+U (U = 2.5 eV on Fe)", "starting_structure": "a calculated one, made by putting other elements into a structure from the Materials Project or the Crystallography Open Database and relaxing it with the learned potential PET-OMat"}, "ground_state": {"method": "r²SCAN+U", "program": "dft", "energy_above_hull_meV_per_atom": 80, "magnetic_order": "ferromagnetic", "kind_of_order_is_decided_in_this_method": false}, "notes_on_the_results": {"notes": ["Perturbation theory here doesn't take r²SCAN with spin, so the electronic permittivity, on which k² and g rest in part, is PBEsol+U's. HSE06 gave no electronic permittivity. In HSE06 the crystal doesn't keep its magnetic order. So PBEsol stood in for HSE06, with a U of 3.5 eV on Fe. In our tests PBEsol+U's value was 8 to 34% above HSE06's in seven magnets, and 81% in one with a narrow gap, so it doesn't compare well with another crystal's in HSE06.", "The longitudinal e is largest in size along the lattice's [1 −1 0], at −0.42 C/m². Of that, −0.04 comes from the electrons with the atoms held, and −0.38 from the atoms' shifts, to which the vibration at 277 cm⁻¹ (80% O and 19% Sb, by kinetic energy) gives −0.25.", "A plate's most nearly longitudinal thickness vibration has a coupling k² of up to 0.4%, with the plate's normal along the lattice's [1 −1 0]. Along it, the static permittivity with the cell held is 18.4, and the stiffness against stretching is 273 GPa. A shear thickness vibration's k² is up to 1.6%, with the normal along (x, y, z) = (0.98, 0.00, 0.17). Its motion is along (x, y, z) = (0.00, 1.00, 0.00), with an e of 0.41 C/m² in size and a stiffness at zero field of 61.0 GPa. The static permittivity along that normal is 18.2.", "In a film that its substrate holds in the plane, the transverse coefficient e₃₁,f, which is the charge on its faces for a stretch in the plane, is up to 0.63 C/m² in size, with the film's normal along the lattice's [1 −1 0]. With that normal, e₃₁,f is +0.63 C/m² for a stretch along (x, y, z) = (0.50, 0.87, 0.01), against +0.16 for one across that. Of the +0.63, +0.05 comes from the electrons with the atoms held, and +0.58 from the atoms' shifts, to which the vibration at 277 cm⁻¹ (80% O and 19% Sb, by kinetic energy) gives +0.37. The harvesting figure e₃₁,f²/ε is up to 2.4 GPa, with the normal along the lattice's [1 −1 0], where the film's relative permittivity is 18.4.", "In size, the largest longitudinal d is 3.4 pC/N, along the lattice's [1 −1 0]. The largest voltage coefficient g of a plate with electrodes on its faces, which is d over the free crystal's permittivity, both along its normal, is 20.6 mV m/N, along the lattice's [1 −1 0]. The largest shear coefficient of any cut is 6.9 pC/N in size, with the field along (x, y, z) = (0.99, 0.00, 0.14), and the shear in a plane that contains the field. The crystal isn't polar, so an equal pressure on all sides gives no polarisation.", "For comparison, the crystal was relaxed again and calculated wholly in PBEsol, with a U of 3.5 eV on Fe. Its volume there is 0.6% smaller, and its space group is C2. Its gap on the k-mesh is then 0.56 eV. That gives a largest longitudinal e of 0.88 C/m² and d of 4.7 pC/N. That relaxation, and any run in PBEsol with phonons or Berry phases, count in this record's times, but not in its values.", "The remaining notes are on the crystal's structure and ground state.", "The magnetic order is undecided, since the lowest states are too close to rank with confidence.", "A distortion to a lower symmetry strains the crystal by up to 2.8% and shifts atoms by up to 0.08 Å, which is averaged out in the structure that is given."]}, "run_times": {"this_property": ["r²SCAN+U finite-difference Γ-point phonons with their ground state (9 atoms, 360 k-points, spin-polarised): 5.8 min on 16 vCPUs (Intel Xeon).", "r²SCAN+U single point with Berry-phase polarisation, 37 runs (9 atoms, spin-polarised): from 24 s (8×8×8 k-mesh) to 96 s (9×9×9 k-mesh) on 16 vCPUs (Intel Xeon), summing to 27 min.", "HSE06 single point (9 atoms, 72 k-points, spin-polarised): 16 min on 16 vCPUs (Intel Xeon).", "PBEsol+U single point, 13 runs (9 atoms, spin-polarised): from 9 s (48 k-points, light settings) to 50 s (384 k-points) on 4 vCPUs (Intel Xeon), summing to 4.7 min.", "PBEsol+U search for the lowest filling of the orbitals, 3 runs (9 atoms, 3×3×3 k-mesh, spin-polarised, light settings): 8 to 13 s each on 4 vCPUs (Intel Xeon), summing to 31 s.", "PBEsol+U single point with band energies, 2 runs (9 atoms, 360 k-points, bands at 294 k-points, spin-polarised): 26 to 27 s each on 16 vCPUs (Intel Xeon).", "PBEsol+U single point with band energies, 2 runs (9 atoms, 360 k-points, bands at 15 k-points, spin-polarised): 43 to 46 s each on 4 vCPUs (Intel Xeon).", "PBEsol+U DFPT permittivity and Born charges with their ground state (9 atoms, 360 k-points, further k-points of its own for the field's response, spin-polarised): 79 s on 16 vCPUs (Intel Xeon).", "PBEsol+U relaxation (9 atoms, 180 k-points, spin-polarised, 10 steps): 33 s on 16 vCPUs (Intel Xeon).", "PBEsol+U DFPT Γ-point phonons, permittivity and Born charges with their ground state (9 atoms, 360 k-points, further k-points of its own for the field's response, spin-polarised): 2.9 min on 16 vCPUs (Intel Xeon).", "PBEsol+U single point with Berry-phase polarisation, 9 runs (9 atoms, 810 k-points, spin-polarised): 24 to 84 s each on 16 vCPUs (Intel Xeon), summing to 6.5 min.", "Together these used 17 vCPU-hours."]}}